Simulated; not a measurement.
{"formula": "BSeCl", "space_group": "C2/m", "property": "spin–orbit splittings at the band edges", "method": {"name": "r²SCAN with spin–orbit coupling", "program": "dft", "known_error": "In our tests on 11 semiconductors with no atom heavier than tellurium, r²SCAN's split-off energies were typically 5% under the measured ones (in Carrier and Wei, arXiv:cond-mat/0403409), while its gaps are usually too narrow, and its spin splittings have had only one test against measurement (Sakano et al., arXiv:1205.3005)."}, "notes": ["The bands, and so the gap, were made self-consistent with spin–orbit coupling, with no atom moved.", "The crystal has an inversion, which with time reversal keeps every level twofold, so no band's spins are split.", "Coordinates of k are in the reciprocal axes of the conventional cell.", "The remaining notes are on the crystal's structure and ground state.", "The gap in r²SCAN+rVV10 is typically 20 to 30% too narrow, by our tests."], "caution": "The crystal's structure or ground state is in some doubt; see the notes after the results.", "structure": {"cell": {"a": 13.092, "b": 3.207, "c": 7.407, "beta": 112.9}, "sites": [["B", "4i", 0.1418, 0, 0.2414], ["Se", "4i", 0.2763, 0, 0.779], ["Cl", "4i", -0.0167, 0, 0.7312]], "relaxed_in": "r²SCAN+rVV10", "starting_structure": "a calculated one from the Alexandria database"}, "values": {"r²SCAN_gap_without_the_coupling_eV": 2.38, "r²SCAN_gap_with_the_coupling_eV": 2.37, "valence_top_at": "near k = (0.03, 0.43, 0)", "conduction_bottom_at": "near k = (0.98, 0.48, −0.5)", "valence_spin_splitting_meV": 0, "valence_spin_splitting_coefficient_α_eV_Å": 0, "conduction_spin_splitting_meV": 0, "conduction_spin_splitting_coefficient_α_eV_Å": 0}, "ground_state": {"method": "r²SCAN+rVV10", "program": "dft", "energy_above_hull_meV_per_atom": 58, "magnetic_order": "none"}, "notes_on_the_results": {"notes": ["Without the coupling, neither edge is a threefold level that lies clear of the other bands, so no split-off energy is given.", "The remaining notes are on the crystal's structure and ground state.", "The crystal's relaxation moved far from the starting structure.", "Another structure of this formula, one built by analogy with a form of GaSeCl, in space group Pnnm, whose strongest bonds, judged by their lengths, form layers, lies 56 meV per atom below the crystal."]}, "run_times": {"this_property": ["r²SCAN single point, 2 runs (6 atoms): 7 s (60 k-points) and 11 s (288 k-points) on 4 vCPUs (Intel Xeon).", "r²SCAN single point with band energies, 4 runs (6 atoms, 60 k-points): from 4 s (bands at 15 k-points) to 10 s (bands at 61 k-points) on 4 vCPUs (Intel Xeon), summing to 32 s.", "r²SCAN+SOC single point with band energies (6 atoms, 60 k-points, with a search for the band edges over many further k-points): 9 s on 16 vCPUs (Intel Xeon).", "Together these used 5.7 vCPU-minutes."]}}